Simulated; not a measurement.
{"formula": "Na6InF12", "space_group": "R-3", "property": "effective masses", "method": {"name": "r²SCAN without spin–orbit coupling or phonons, as the bare bands' conductivity masses, averaged over each edge's carriers at 300 K", "program": "The DFT code and BoltzTraP2 26.3.1"}, "notes": ["A carrier's mass is the harmonic mean over directions.", "The distance to the next band is the least at one k-point, among the states within 0.1 eV of the edge.", "A density-of-states mass is that of one band with both spins which would hold as many carriers.", "Spin–orbit coupling on its heavy atoms can change the masses markedly.", "The moments are held in their order, which a real crystal may have lost at 300 K. Another order, even of nearly the same energy, can halve or double a heavy mass.", "Coordinates of k are in the reciprocal axes of the conventional cell.", "The remaining notes are on the crystal's structure and ground state.", "Where the moments lie on non-metals, the gap in r²SCAN can be far narrower than a hybrid functional's.", "r²SCAN can choose the wrong magnetic order, or give one to a crystal that really has none."], "caution": "Some of these results are doubtful; see the notes after them.", "structure": {"cell": {"a": 9.989, "c": 9.146}, "sites": [["Na", "18f", 0.0572, 0.4725, 0.3221], ["In", "3a", 0, 0, 0], ["F", "18f", 0.0411, 0.1972, 0.8871], ["F", "18f", 0.081, 0.2477, 0.3891]], "relaxed_in": "r²SCAN", "starting_structure": "a calculated one from the Alexandria database"}, "values": {"electron_mass_mₑ": 3.8, "electron_masses_by_direction_mₑ": {"in the ab plane": 4.0, "along c": 3.3}, "electron_density_of_states_mass_mₑ": 2.1, "effective_density_of_conduction_states_at_300_K_per_cm3": 7.9e+19, "conduction_bottom_at": "zone-boundary point k = (0, 1, 0.5)", "distance_to_the_next_conduction_band_of_its_spin_eV": 0.33, "distance_to_the_conduction_bottom_of_the_other_spin_eV": "over 5", "hole_mass_mₑ": 8.3, "hole_masses_by_direction_mₑ": {"in the ab plane": 7.1, "along c": 12}, "hole_density_of_states_mass_mₑ": 17, "effective_density_of_valence_states_at_300_K_per_cm3": 1.8e+21, "valence_top_at": "zone-boundary point k = (0.5, 0.5, 0)", "distance_to_the_next_valence_band_of_its_spin_eV": 0.0, "distance_to_the_valence_top_of_the_other_spin_eV": 0.01}, "ground_state": {"method": "r²SCAN", "program": "dft", "energy_above_hull_meV_per_atom": 31, "magnetic_order": "ferromagnetic"}, "notes_on_the_results": {"notes": ["Electrons, whose edge lies at the zone-boundary point k = (0, 1, 0.5): 4.04 mₑ in the ab plane and 3.32 along c, with a harmonic mean of 3.77. Their density-of-states mass, that of one band with both spins which would hold as many carriers as all their valleys do, is 2.15 mₑ. At the edge's own wavevector, the next band of its spin lies 0.51 eV higher. Among the states within 0.1 eV of the edge, that vertical distance falls to about 0.33 eV. The other spin's edge lies about 5.16 eV higher.", "The valence band comes within 0.02 eV of its top at the zone-boundary point k = (0, 1, 0.5) too.", "The gap of these bands, 1.37 eV, is well under HSE06's, 3.11, so their edges may be other states than the real ones, or have other shapes."], "on_the_method": {"known_error": "We have no test on magnets or on bands as narrow as its electrons' and holes', whose masses depend strongly on the functional, and whose real carriers often hop as small polarons."}}, "run_times": {"this_property": ["r²SCAN single point with band energies, 6 runs (19 atoms, 160 k-points, spin-polarised): from 12 s (bands at 1 k-point) to 57 s (bands at 320 k-points) on 16 vCPUs (Intel Xeon), summing to 3.5 min.", "BoltzTraP2, band interpolation and Boltzmann transport (19 atoms, 17 bands, 325 irreducible k-points): 7 s on 4 vCPUs (AMD EPYC).", "Together these used 56 vCPU-minutes."]}}